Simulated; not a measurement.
{"material": "amorphous Ge₂₁Se₄₇S₂₀Te₁₂", "nominal_atomic_percent": {"Ge": 21.0, "S": 20.0, "Se": 47.0, "Te": 12.0}, "how_its_cells_were_made": "A learned potential (a NEP) cooled 6 melts of about 100 atoms (starting temperature 1200 K) at 0.7 K/ps, under 0.3 GPa, and another, PET-MAD, annealed them. VASP, in r²SCAN+rVV10 without spin, then relaxed each glass's atoms and volume at 0 K. The melts were cooled under a load, which was chosen to bring six trial glasses near their measured densities. So fast a quench leaves more disorder than a real glass has, and the composition may really crystallise or unmix.", "cell": "Number 3 of 6. One cell's values scatter about the glass's.", "atoms_in_the_cell": {"Ge": 21, "S": 20, "Se": 47, "Te": 12}, "structure": {"method": "A learned potential's quench, last relaxed in r²SCAN+rVV10 by our DFT code.", "cubic_cell_side_angstrom": 14.53, "positions_angstrom": {"Ge": [[2.61, 2.86, 5.57], [12.85, 4.36, 12.42], [10.76, 11.24, 14.17], [1.7, 5.46, 3.56], [9.84, 2.87, 13.37], [2.12, 8.73, 13.73], [13.31, 4.31, 9.54], [0.81, 6.51, 11.38], [10.98, 7.75, 6.41], [13.88, 12.83, 14.2], [6.02, 8.21, 8.36], [1.36, 10.83, 2.02], [4.7, 0.81, 11.63], [0.42, 1.79, 7.71], [7.5, 10.46, 1.02], [5.2, 9.06, 11.94], [8.29, 5.64, 8.05], [14.05, 8.37, 3.91], [11.32, 14.25, 12.39], [12.78, 11.17, 11.32], [3.81, 5.79, 13.04]], "S": [[0.45, 9.46, 0.48], [1.28, 8.65, 11.67], [11.51, 4.96, 10.72], [9.66, 9.85, 1.0], [13.11, 0.31, 13.6], [2.67, 6.79, 0.14], [7.85, 7.38, 9.41], [14.01, 6.11, 13.12], [2.67, 5.32, 11.2], [9.84, 7.82, 4.51], [0.12, 11.85, 12.35], [7.15, 10.21, 11.95], [12.45, 11.76, 0.99], [3.42, 10.41, 2.5], [3.88, 2.48, 7.37], [11.45, 9.86, 12.56], [6.63, 14.29, 11.12], [11.22, 11.18, 7.31], [1.65, 7.69, 3.65], [1.08, 1.21, 5.67]], "Se": [[9.7, 12.21, 6.03], [7.75, 3.53, 1.37], [11.53, 12.95, 10.42], [5.55, 3.03, 11.95], [2.95, 0.08, 10.15], [5.83, 6.87, 12.51], [9.57, 13.19, 13.58], [6.87, 9.8, 6.81], [0.93, 10.9, 8.97], [8.63, 1.52, 0.34], [13.37, 7.83, 6.14], [6.61, 13.89, 5.24], [13.94, 14.46, 8.75], [13.4, 9.83, 9.47], [14.39, 10.72, 3.88], [1.44, 4.88, 5.82], [9.41, 1.46, 6.45], [3.88, 10.27, 13.51], [10.87, 12.53, 4.06], [14.25, 2.87, 11.2], [11.82, 3.67, 14.42], [3.57, 11.86, 6.09], [6.93, 5.62, 6.11], [6.28, 8.43, 1.34], [4.81, 0.79, 0.83], [10.21, 9.35, 8.01], [2.25, 3.05, 8.76], [6.74, 11.62, 13.6], [13.03, 3.25, 7.48], [4.56, 3.75, 13.97], [0.03, 6.3, 9.16], [1.16, 13.12, 1.18], [8.07, 6.91, 1.61], [8.11, 3.6, 9.32], [3.47, 0.15, 13.54], [7.47, 2.06, 7.67], [4.29, 9.13, 9.75], [4.41, 13.81, 4.9], [3.71, 2.7, 3.45], [0.23, 4.52, 1.93], [4.01, 5.01, 3.06], [8.49, 4.75, 12.71], [3.8, 12.38, 10.04], [9.56, 3.18, 4.85], [10.35, 1.63, 11.41], [12.66, 7.63, 2.11], [10.61, 5.65, 7.48]], "Te": [[7.26, 2.86, 3.69], [4.79, 6.2, 7.35], [0.25, 12.59, 7.23], [7.4, 12.62, 2.65], [9.37, 6.79, 13.94], [6.04, 13.07, 9.11], [11.14, 6.1, 3.42], [4.92, 9.95, 5.16], [0.35, 1.98, 2.02], [12.3, 0.0, 4.93], [4.83, 12.84, 1.72], [12.24, 1.67, 2.78]]}}, "density": {"method": "The volume that VASP's r²SCAN+rVV10 gave after the learned potential's quench.", "known_error": "It was about 4% under the measured density in 32 chalcogenide glasses and films.", "g_per_cm3": 4.01}, "thermal_conductivity": {"method": "Calculated by the harmonic theory of Allen and Feldman, in r²SCAN+rVV10 without spin, by our plane-wave PAW DFT code. That relaxed the cell's atoms again at its volume, to 0.003 eV/Å, and found its force constants by perturbation theory, at 300 eV and Γ. They were interpolated to 4×4×4 wavevectors, with the long-ranged forces of the Born charges. A mode's diffusivity sums its couplings to the others by the heat flux, and we gave that sum's delta function a Gaussian's standard deviation of 0.42 meV, which is four spacings of the lower half of the modes. The modes have Bose–Einstein statistics, and the structure is frozen at every temperature. Anharmonicity, the long free paths of sound waves, any electrons' heat and a film's interfaces are left out.", "known_error": "It usually reads low, and it failed its check on changes. For about 35 chalcogenide glasses and films at room temperature, it gave a median of about 0.75 of the measured value, and 0.6 to 1.15 for eight in ten. Most bulk selenides read about 0.7, as did Ge₂Sb₂Te₅, the best-measured film, while one laboratory's films and two Te-rich glasses mostly read high. It followed the changes among bulk Ge–Ga–Se glasses, but among like tellurides it did worse than assuming none. Other temperatures are unchecked, and many such glasses soften or crystallise below 600 K.", "at_300_k_w_per_m_k": 0.115, "along_x_y_and_z_at_300_k_w_per_m_k": [0.113, 0.133, 0.0996], "by_temperature_w_per_m_k": {"100 K": 0.104, "150 K": 0.11, "200 K": 0.113, "250 K": 0.114, "300 K": 0.115, "400 K": 0.116, "500 K": 0.117, "600 K": 0.117}}, "dielectric_response": {"method": "Perturbation theory in r²SCAN+rVV10 by our DFT code, on one shifted k-point, with the ions' part from the harmonic modes at Γ. One soft mode can dominate that part in a cell.", "known_error": "These weren't checked against measurements, and defect levels in a quenched cell's gap can inflate them. In 99 chalcogenide cells the electronic constant was a median 6% above that of a method in VASP, and the static one 9%. In this cell, the program warned that the k-points may be too few for this response.", "electronic_dielectric_constant": 6.86, "static_dielectric_constant": 8.99, "mean_born_charges_e": {"Ge": 2.54, "S": -1.39, "Se": -0.7, "Te": 0.59}}, "run_times": ["r²SCAN+rVV10 relaxation, perturbation theory with a field and Allen–Feldman sums in our DFT code (100 atoms): 1,069 s on 16 vCPUs (AMD EPYC)."]}